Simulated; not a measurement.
{"formula": "WMnCo2", "space_group": "P4/mmm", "property": "relaxed structure and formation energy", "method": {"name": "r²SCAN", "program": "dft", "known_error": "On magnetic metals in our tests, it missed measured formation enthalpies by 0.08 eV per atom and volumes by 2% on average. Its competing phases and elements may have used any of our builds. Put on one zero, their energies agreed within 0.13 meV per atom in nine of ten, but about one magnetic run in fifty ended in another state."}, "notes": ["A learned potential took the relaxation's first steps, and DFT finished it. No distortion of lower symmetry was looked for, except any that an order of spins or orbitals brings, so the crystal may be unstable against one.", "The values with spin–orbit coupling rest on a further run, with no atom moved and the spins started along c. All the others leave it out.", "The hull is built from a list of measured and predicted phases of these elements, in the same method. Most of those were relaxed by a learned potential and then loosely by DFT, which in a few left the potential's cell as it was.", "In our tests the cohesive energies of 22 transition metals missed by 0.4 eV per atom on average, and a compound carries its elements' errors in proportion.", "The states at the Fermi level are averaged over about 0.1 eV.", "The formation energy is relative to bcc W, antiferromagnetic δ-Mn (lower in r²SCAN than its usual form) and ferromagnetic fcc Co (lower in r²SCAN than its usual form).", "Our list of phases has no other structure of this formula, so none was compared.", "r²SCAN puts the magnetic metals Cr, Fe and Co too low in energy beside many of their compounds, so one that has been made can seem unstable, most of all where that element is among its competing phases. In our tests, the formation energies of CoSb, Co₂P, Zr₂Co, HfCo₂, FeGe, FeSi and Cr₃Si lay about 0.1 to 0.2 eV per atom above measured ones, but those of Pt's alloys with Cr or Fe (CrPt₃, FePt, FePt₃ and Fe₃Pt) lay about as far below.", "r²SCAN can give a metal moments that are too large, or that the real one lacks, and can choose the wrong order."], "caution": "Some of these results are doubtful; see the notes after them.", "structure": {"cell": {"a": 4.22, "c": 2.878}, "sites": [["W", "1a", 0, 0, 0], ["Mn", "1c", 0.5, 0.5, 0], ["Co", "2e", 0, 0.5, 0.5]], "relaxed_in": "r²SCAN", "before_relaxation": {"source": "a calculated one from the Alexandria database", "space_group": "P4/mmm", "cell": {"a": 3.616, "c": 3.639}, "sites": [["W", "1a", 0, 0, 0], ["Mn", "1c", 0.5, 0.5, 0], ["Co", "2e", 0, 0.5, 0.5]]}}, "values": {"formation_energy_eV_per_atom": 0.004, "energy_above_hull_meV_per_atom": 117, "cohesive_energy_eV_per_atom": 5.16, "band_gap_eV": 0.0, "states_at_fermi_level_per_eV_per_atom": 0.65, "unenhanced_sommerfeld_coefficient_mJ_per_K2_per_mol_of_atoms": 1.52, "density_g_per_cm3": 11.56, "volume_Å3_per_atom": 12.81, "magnetic_order": "ferromagnetic", "kind_of_order_is_decided_in_this_method": true, "net_moment_μB_per_formula_unit": 6.74, "formation_energy_with_spin_orbit_eV_per_atom": 0.008, "band_gap_with_spin_orbit_eV": 0.0, "states_at_fermi_level_with_spin_orbit_per_eV_per_atom": 0.61, "dimensions_of_bonding": 3, "is_polar": false, "nearest_neighbours_Å": {"Mn–Co": 2.55, "W–Co": 2.55}, "neighbours": {"W": "8 Co at 2.55 Å, 2 W at 2.88 Å and 4 Mn at 2.98 Å", "Mn": "8 Co at 2.55 Å, 2 Mn at 2.88 Å and 4 W at 2.98 Å", "Co": "4 W at 2.55 Å, 4 Mn at 2.55 Å and 6 Co (2 at 2.88 and 4 at 2.98 Å)"}, "lowest_mixture_of_other_formulas": [{"formula": "MnCo2", "space_group": "Cmmm", "share_of_atoms": 0.75, "formation_energy_eV_per_atom": -0.151, "structure_is_from": "our own calculations"}, {"formula": "W", "share_of_atoms": 0.25}], "energy_above_that_mixture_meV_per_atom": 117}, "notes_on_the_results": {"notes": ["The crystal's relaxation moved far from the starting structure."]}, "run_times": {"relaxation_and_ground_state": ["The learned potential PET-OMat, first guess at the structure, which DFT may not use (4 atoms): 9 s on 4 vCPUs (AMD EPYC).", "r²SCAN single point, 6 runs (4 atoms, spin-polarised): from 25 s (896 k-points, light settings) to 1.7 min (1,024 k-points, light settings) on 4 vCPUs (AMD EPYC), summing to 6.0 min.", "r²SCAN relaxation, 3 runs (4 atoms, spin-polarised): from 15 s (810 k-points, 7 steps) to 36 s (686 k-points, 17 steps) on 4 vCPUs (AMD EPYC), summing to 67 s.", "r²SCAN relaxation, 7 runs (spin-polarised): from 13 s (4 atoms, 4,212 k-points, 5 steps) to 41 s (8 atoms, 400 k-points, 21 steps) on 16 vCPUs (AMD EPYC), summing to 2.4 min.", "r²SCAN single point, 25 runs (light settings): from 6 s (4 atoms, 896 k-points) to 45 s (8 atoms, 448 k-points, spin-polarised) on 4 vCPUs (AMD EPYC), summing to 6.2 min.", "r²SCAN single point, 7 runs (8 atoms, spin-polarised): from 11 s (8×8×8 k-mesh, light settings) to 23 s (2,250 k-points) on 16 vCPUs (AMD EPYC), summing to 96 s.", "r²SCAN single point with band energies (4 atoms, 3,872 k-points, bands at 375 k-points, spin-polarised): 15 s on 16 vCPUs (AMD EPYC).", "r²SCAN single point with density of states (4 atoms, 2,662 k-points, spin-polarised): 30 s on 4 vCPUs (Intel Xeon).", "r²SCAN+SOC single point with density of states (4 atoms, 2,662 k-points): 24 s on 16 vCPUs (AMD EPYC).", "Together these used 2.2 vCPU-hours."]}}